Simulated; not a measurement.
{"property": "formation energy and charge levels of a defect in a 2D semiconductor or insulator", "host": "monolayer WS₂ (2H) under 4% biaxial tension", "formula": "WS2", "defect": "an adatom of N", "symbol": "N_ad", "series": ["Adatoms on monolayer WS₂ under 4% biaxial tension, with what is put in changing", "N_ad in monolayer WS₂, with the biaxial strain changing"], "method": "Plane-wave PAW DFT in our DFT code, on a free-standing monolayer that repeats only in its plane, with no symmetry and no vibrations. r²SCAN+rVV10 made 117 rough relaxations in a cell of 48 sites at one k-point, from different sites, remade bonds, random moves and net spins, and from the lowest neutral shapes among 120 relaxations in a learned potential. The search had no starts from the learned potential PET-MAD. In 3,051 other cases its starts gave a neutral form over 0.1 eV (4% of a typical gap) below the other first starts' in 1.0%, and such a form of another defect in 2.4%. That test covered only neutral states. r²SCAN+rVV10 relaxed the lowest few at each charge in the main cell of 108 sites at Γ, and HSE06, which has no dispersion here, relaxed the lowest few of those, and each charge's shape at the next. r²SCAN+rVV10 also tried HSE06's lowest. rev-vdW-DF2 relaxed only r²SCAN+rVV10's lowest, or failing that HSE06's. Each of these three functionals has its own lattice, which is strained and held. Forces were brought under 0.025 eV/Å. The charges from −2 to +2 were tried. The screened hybrid is a single point on HSE06's structure. It is r²SCAN with a share of exact exchange that follows the sheet's calculated screening, from 6% at short range to 100% at long range. Spin–orbit coupling is only in the values that name it, which are single points with any moment along the normal. Each listed charge's lowest state in the main cell was tested by our DFT code's search for lower electronic states. A charged cell is corrected to a lone defect by our own form of the dielectric-slab correction (after Komsa and others, Phys. Rev. X 4, 031044), with r²SCAN+rVV10's static polarisabilities and the far atoms' potentials.", "lab_check_and_known_error": "This kind missed its lab check for levels, sites and ionisation energies, and passed it for the type of doping. The levels were measured by tunnelling in Mo and W dichalcogenides on substrates, while these sheets are free, and are themselves uncertain by 0.1 to 0.35 eV. With spin–orbit shifts added, HSE06's one-electron levels missed 21 measured depths by 0.30 eV on average (14% of the gap, against a mark of 10%), mostly by being shallower, and ordered 87% of clearly different pairs rightly. Its charge transition levels missed 12 by 0.29 eV (15%), the screened hybrid's by 0.27 (14%), and both ordered only 55% rightly. HSE06 had the measured type of doping in 24 of 26 cases, and the site, shape or spin in 10 of 14, some of them measured on thicker crystals, and two hosts' ionisation energies missed by 3% on average. Before doubtful measurements were set aside those were 25 of 29, 10 of 15 and, for three hosts, 6%. No formation energy was checked against a measurement. In r²SCAN+rVV10, and mostly in Mo and W dichalcogenides, a cell about twice as large moved formation energies and levels by 0.02 eV on average (under 1% of the mean energy or gap), though a shallow carrier's can move by 0.2. In that functional VASP repeated 49 formation energies to 0.02 eV on average (0.7% of their mean size), and 99 levels to under 0.01 eV (0.3% of the gap). In 59 cases from across this kind, a search with three times the starts found an HSE06 state that was over 0.1 eV lower (4% of a typical gap) at 10 of 195 charges, by up to 0.85 eV, though at none in a Mo or W dichalcogenide.", "definitions": "A defect counts as named while its guests stay near their sites and no other atom leaves its own by most of a bond. Other defects of the same atoms, such as swaps, weren't searched in full. Charge transition levels are thermodynamic, between the lowest shapes and spins found at each charge, and include the weakly screened energy of charging a sheet in vacuum. Of the band gaps, only the screened hybrid's and G₀W₀'s have that energy too, so a level just beyond another method's edge (a negative depth) can be inside a free sheet's gap. The screened hybrid's depths can be a few tenths of an eV too large, as its gap is mostly wider than G₀W₀'s and lacks spin–orbit coupling. A substrate or a dielectric would narrow the gap, and make donors and acceptors shallower. A carrier spreads over the cell if its mean weight on the outer half of the atoms is over 60% of that on all. A charge that is only such a carrier isn't counted, and a method that doesn't hold a charge has no value for its levels. A defect that is positive at mid-gap acts as a donor, and one that is negative as an acceptor, while a neutral one may still be a deep trap. There two charges are given where a level lies within 0.1 eV, and a neutral defect's spread carrier counts as given up. The screening length is 2π times the in-plane polarisability. One-electron levels are Kohn–Sham eigenvalues above that method's valence band, aligned by the far atoms with no charge correction. They're among the ten bands on either side of the last filled one, less those that spread over the cell. Without spin or spin–orbit coupling each holds two electrons. HSE06's solid reservoirs have r²SCAN+rVV10's cells, which are scaled to its own minimum unless they hold layers, chains or molecules. In a limit that is rich in one of the host's elements, the monolayer sets the other's, and no further compound is considered. A method in which the monolayer is unstable against its elements has no such limits. Heights count from the bent sheet, and nearest atoms are in Å from the defect's middle, with z along the normal. Moments are Hirshfeld's. A small v is a vacancy.", "notes": ["In HSE06 and r²SCAN+rVV10 neutral N_ad is metastable, since the same atoms are lower as another defect, which is described at the end. No barrier between them was calculated, and no other neutral value is of that form.", "At the charge +2, r²SCAN+rVV10 didn't hold a further hole at the defect.", "At the charge -2, r²SCAN+rVV10 didn't hold a further electron at the defect."], "host_values": {"lattice_constants_Å": {"HSE06": [3.285], "r²SCAN+rVV10": [3.297], "rev-vdW-DF2": [3.3]}, "bonds_in_HSE06_Å": {"W–S": [2.43]}, "band_gap_eV": {"HSE06": 1.38, "screened hybrid": 1.91, "r²SCAN+rVV10": 1.02, "rev-vdW-DF2": 1.01, "r²SCAN+rVV10 with spin–orbit coupling": 0.99}, "valence_band_from_the_vacuum_eV": {"HSE06": -5.89, "screened hybrid": -6.17, "r²SCAN+rVV10": -5.69, "rev-vdW-DF2": -5.74, "r²SCAN+rVV10 with spin–orbit coupling": -5.67}, "static_screening_length_in_r²SCAN+rVV10_Å": 41.2, "formation_energy_eV_per_formula_unit": {"HSE06": -2.58, "r²SCAN+rVV10": -2.39, "rev-vdW-DF2": -2.34}}, "formation_energy_when_neutral_eV": {"caution": "Some of these results are doubtful; see the notes after them.", "from N₂ gas": {"HSE06": 3.75, "r²SCAN+rVV10": 3.37, "rev-vdW-DF2": 3.24}, "notes_on_the_results": {"caution": ["At the charge 0 the same atoms were 0.6 eV lower as another defect, in HSE06, which isn't counted."]}}, "energy_released_as_the_free_neutral_atom_joins_the_sheet_eV": {"HSE06": 1.16, "r²SCAN+rVV10": 1.42, "rev-vdW-DF2": 1.92}, "charge_with_the_Fermi_level_at_mid_gap": {"HSE06": "0", "screened hybrid": "0", "r²SCAN+rVV10": "0", "rev-vdW-DF2": "0"}, "charges_stable_within_the_gap": {"HSE06": [1, 0, -1], "screened hybrid": [1, 0, -1]}, "charge_transition_levels": [{"transition": "(+1/0)", "caution": "Some of these results are doubtful; see the notes after them.", "from_the_vacuum_eV": {"HSE06": -5.58, "screened hybrid": -5.62, "r²SCAN+rVV10": -5.6, "rev-vdW-DF2": -5.63, "r²SCAN+rVV10 with spin–orbit coupling": -5.59}, "above_the_valence_band_eV": {"HSE06": 0.3, "screened hybrid": 0.54, "r²SCAN+rVV10": 0.09, "rev-vdW-DF2": 0.1, "r²SCAN+rVV10 with spin–orbit coupling": 0.08}, "below_the_conduction_band_eV": {"HSE06": 1.08, "screened hybrid": 1.37, "r²SCAN+rVV10": 0.93, "rev-vdW-DF2": 0.9, "r²SCAN+rVV10 with spin–orbit coupling": 0.91}, "notes_on_the_results": {"caution": ["At the charge +1 the same atoms were 0.6 eV lower as another defect, in r²SCAN+rVV10's rough search, which isn't counted. At the charge 0 the same atoms were 0.6 eV lower as another defect, in HSE06, which isn't counted."]}}, {"transition": "(0/-1)", "caution": "Some of these results are doubtful; see the notes after them.", "from_the_vacuum_eV": {"HSE06": -4.83, "screened hybrid": -4.84, "r²SCAN+rVV10": -4.87, "rev-vdW-DF2": -4.96, "r²SCAN+rVV10 with spin–orbit coupling": -4.87}, "above_the_valence_band_eV": {"HSE06": 1.06, "screened hybrid": 1.32, "r²SCAN+rVV10": 0.82, "rev-vdW-DF2": 0.78, "r²SCAN+rVV10 with spin–orbit coupling": 0.8}, "below_the_conduction_band_eV": {"HSE06": 0.32, "screened hybrid": 0.58, "r²SCAN+rVV10": 0.19, "rev-vdW-DF2": 0.23, "r²SCAN+rVV10 with spin–orbit coupling": 0.19}, "notes_on_the_results": {"caution": ["At the charge 0 the same atoms were 0.6 eV lower as another defect, in HSE06, which isn't counted. At the charge -1 the same atoms were 0.6 eV lower as another defect, in r²SCAN+rVV10's rough search, though against the neutral state the counted one then gained most of that in the main cell."]}}], "agreement_of_the_methods": "HSE06, r²SCAN+rVV10 and rev-vdW-DF2 agree on the sign of the formation energy from the elements, and span 0.51 eV, or 14% of the largest. HSE06, screened hybrid, r²SCAN+rVV10 and rev-vdW-DF2 agree on its charge at mid-gap. From the vacuum, the 4 functionals' (+1/0) levels span 0.05 eV, or 4% of HSE06's gap. From the vacuum, the 4 functionals' (0/-1) levels span 0.13 eV, or 9% of HSE06's gap.", "states": [{"charge": 1, "method": "HSE06", "net_spin_μB": 0, "structure": "One N lies 1.41 Å from the sheet's middle plane, with 1 S at 1.59 Å and 2 W at 1.98 and 2.34 Å. Of the host's atoms, these have drawn apart: S–W from 2.43 to 3.17 Å.", "Bader_charges_e": ["N -1.39"], "one_electron_levels_in_the_gap_eV": {"HSE06": ["0.95: empty, 52% on W, 36% on S, 12% on N"], "r²SCAN+rVV10 with spin–orbit coupling": ["0.53 (×2): empty"]}, "charge_correction_eV": 0.73, "nearest_atoms": ["N 0.00 0.00 1.50", "S 0.80 1.33 1.84", "W 0.52 -1.31 0.11", "W -1.07 1.66 0.24", "S -1.19 -2.33 1.56", "S -2.81 0.66 1.63", "S 0.62 0.71 -1.27", "S 2.21 -2.20 1.57", "W 2.36 1.75 0.08", "W -2.78 -1.26 0.07"], "next_states_found": [{"higher_by_eV": {"HSE06": 0.52}, "net_spin_μB": 2, "structure": "One N lies 1.36 Å from the sheet's middle plane, with 1 S at 1.61 Å and 2 W at 2.06 and 2.11 Å. Of the host's atoms, these have drawn apart: S–W from 2.43 to 3.00 Å and S–W from 2.43 to 3.16 Å."}]}, {"charge": 0, "method": "HSE06", "net_spin_μB": 1, "structure": "One N lies 1.41 Å from the sheet's middle plane, with 1 S at 1.60 Å and 2 W at 2.07 and 2.16 Å. Of the host's atoms, these have drawn apart: S–W from 2.43 to 2.92 Å and S–W from 2.43 to 3.15 Å.", "largest_moments_μB": ["S 0.45", "N 0.13", "W 0.12"], "Bader_charges_e": ["N -1.46"], "one_electron_levels_in_the_gap_eV": {"HSE06": ["1.08: down, empty, 54% on S, 36% on W, 9% on N"], "r²SCAN+rVV10 with spin–orbit coupling": ["0.06: filled", "0.58: empty"]}, "nearest_atoms": ["N 0.00 0.00 1.48", "S -1.42 0.52 2.02", "W 0.99 1.18 0.11", "W -0.61 -1.58 0.15", "S 2.71 0.27 1.56", "S 1.03 -2.61 1.58", "S -0.78 0.34 -1.30", "W -2.56 1.36 0.08", "S 0.92 3.11 1.59", "W 2.62 -1.62 0.03", "S -2.35 -2.53 1.60"], "next_states_found": [{"higher_by_eV": {"HSE06": 0.05}, "net_spin_μB": 1, "structure": "One N lies 1.34 Å from the sheet's middle plane, with 1 S at 1.61 Å and 2 W at 2.01 and 2.18 Å. Of the host's atoms, these have drawn apart: S–W from 2.43 to 3.22 Å."}, {"higher_by_eV": {"HSE06": 0.21}, "net_spin_μB": 1, "structure": "One N lies 0.20 Å beyond the sheet's outer plane of atoms, with 1 S at 1.60 Å and 1 W at 2.01 Å. Of the host's atoms, these have drawn apart: S–W from 2.43 to 3.17 Å."}]}, {"charge": -1, "method": "HSE06", "net_spin_μB": 0, "structure": "One N lies 1.31 Å from the sheet's middle plane, with 1 S at 1.66 Å and 2 W at 2.03 Å. Of the host's atoms, these have drawn apart: S–W from 2.43 to 3.11 Å (×2).", "Bader_charges_e": ["N -1.41"], "one_electron_levels_in_the_gap_eV": {"HSE06": ["0.33: filled, 46% on W, 35% on S, 19% on N", "0.38: filled, 65% on S, 27% on W, 8% on N"], "r²SCAN+rVV10 with spin–orbit coupling": ["0.32 (×2): filled", "0.43 (×2): filled"]}, "charge_correction_eV": 0.74, "nearest_atoms": ["N 0.00 0.00 1.38", "S -1.29 0.74 2.13", "W -0.52 -1.52 0.13", "W 1.06 1.20 0.13", "S 2.78 0.32 1.57", "S 1.11 -2.57 1.57", "S -0.73 0.42 -1.31", "W -2.48 1.43 0.12", "S 0.98 3.16 1.59", "S -2.25 -2.44 1.59", "W 2.70 -1.56 0.03"], "next_states_found": [{"higher_by_eV": {"HSE06": 0.56}, "net_spin_μB": 0, "structure": "One N lies 0.26 Å beyond the sheet's outer plane of atoms, with 1 S at 1.59 Å and 1 W at 1.92 Å. Of the host's atoms, these have drawn apart: S–W from 2.43 to 3.06 Å. The sheet bends by 0.1 Å across the cell."}, {"higher_by_eV": {"HSE06": 0.63}, "net_spin_μB": 0, "structure": "One N lies 1.49 Å beyond the sheet's outer plane of atoms, in line with a site of S along the normal, with 1 S at 1.48 Å."}]}], "lowest_neutral_shapes_of_the_search": [{"method": "r²SCAN+rVV10, roughly, in the small cell", "above_the_lowest_eV": 0.0, "net_spin_μB": 1, "structure": "One N lies 1.41 Å from the sheet's middle plane, with 1 S at 1.61 Å and 2 W at 2.06 and 2.16 Å. Of the host's atoms, these have drawn apart: S–W from 2.44 to 2.92 Å and S–W from 2.44 to 3.15 Å."}, {"method": "r²SCAN+rVV10, roughly, in the small cell", "above_the_lowest_eV": 0.22, "net_spin_μB": 1, "structure": "One N lies 0.19 Å beyond the sheet's outer plane of atoms, with 1 S at 1.60 Å and 1 W at 2.01 Å. Of the host's atoms, these have drawn apart: S–W from 2.44 to 3.17 Å."}, {"method": "r²SCAN+rVV10, roughly, in the small cell", "above_the_lowest_eV": 0.4, "net_spin_μB": 1, "structure": "One N lies 1.49 Å beyond the sheet's outer plane of atoms, in line with a site of S along the normal, with 1 S at 1.54 Å."}, {"method": "r²SCAN+rVV10, roughly, in the small cell", "above_the_lowest_eV": 1.0, "net_spin_μB": 1, "structure": "One N lies 0.59 Å beyond the sheet's outer plane of atoms, with 1 S at 1.58 Å and 1 W at 2.11 Å."}], "the_same_neutral_atoms_as_another_defect": {"lower_by_eV": {"HSE06": 0.64, "r²SCAN+rVV10": 0.62}, "method": "HSE06", "net_spin_μB": 1, "structure": "One S lies 0.95 Å outwards and 0.58 Å sideways from a site of S, with 1 N at 1.68 Å and 1 W at 2.52 Å. From it, that site's other neighbours are 2 W at 3.41 Å. One N lies 0.51 Å inwards and 0.23 Å sideways from a site of S, with 1 S at 1.68 Å and 3 W at 2.09 Å."}, "run_times": ["r²SCAN+rVV10 single point in our DFT code (48 atoms): 14 s on 4 vCPUs (AMD EPYC).", "r²SCAN+rVV10 rough relaxations of the search, up to eight in turn, in our DFT code, 24 runs (49 atoms): 43 to 2,137 s each on 4 vCPUs (AMD EPYC 9755).", "relaxations with a learned potential, and not DFT (49 atoms): 4 s on one shared H100.", "r²SCAN+rVV10 single point in our DFT code, 5 runs (108 to 109 atoms): 60 to 143 s each on 16 vCPUs (AMD EPYC 9755, Intel Xeon, Intel Xeon 6975P-C).", "r²SCAN+rVV10 relaxation in our DFT code, 13 runs (109 atoms): 95 to 564 s each on 16 vCPUs (AMD EPYC 9755, Intel Xeon 6975P-C).", "HSE06 single point in our DFT code (108 atoms): 418 s on 16 vCPUs (AMD EPYC 9755).", "HSE06 relaxation in our DFT code, 10 runs (109 atoms): 13 to 35 s each on one H100.", "r²SCAN+rVV10 search for a lower electronic state in our DFT code, 4 runs (109 atoms): 369 to 553 s each on 16 vCPUs (AMD EPYC 9755, Intel Xeon 6975P-C).", "HSE06 search for a lower electronic state in our DFT code, 5 runs (109 atoms): 44 to 55 s each on one H100.", "screened hybrid single point in our DFT code (108 atoms): 24 s on one H100.", "screened hybrid single point with a search for a lower electronic state in our DFT code, 3 runs (109 atoms): 44 to 105 s each on one H100.", "rev-vdW-DF2 single point in our DFT code (108 atoms): 26 s on 16 vCPUs (AMD EPYC).", "rev-vdW-DF2 relaxation with a search for a lower electronic state in our DFT code, 3 runs (109 atoms): 130 to 380 s each on 16 vCPUs (AMD EPYC 9755).", "r²SCAN+rVV10 spin–orbit single point in our DFT code (108 atoms): 14 s on one H100.", "r²SCAN+rVV10 spin–orbit single point with a search for a lower electronic state in our DFT code, 3 runs (109 atoms): 18 to 37 s each on one H100."]}